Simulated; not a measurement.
{"material": "amorphous SiO₂/largely crystalline HfO₂ with an oxide layer of 75% Mg and 25% Ba", "family": "dipole layers between amorphous silica and largely crystalline hafnia", "design": {"dopant": "Mg", "codopant": "Ba", "share": 25}, "added_cations_1e14_per_cm2": {"Ba": 1.81, "Mg": 5.44}, "method": "Learned potentials made this structure. NEP89 quenched the two films, and PET-MAD relaxed them, and then, with every mass set to 25 u, melted the middle of the stack at 5000 K, held it at 3200 K for 4.5 ps, cooled it to 1400 K in 9 ps and then to 100 K, and relaxed it. r²SCAN at 500 eV (PAW, Γ point, dipole correction) then relaxed it for up to 12 steps, towards 0.12 eV/Å. Atoms tagged 0 stayed where the potentials put them, and those tagged 2 moved as one body. The undoped stacks' and crystalline oxides' values were calculated beforehand in the DFT code, with the same PAW files. A threshold shift is the vacuum step of a blank, which is the same stack with a layer of HfO₂, less this stack's.", "check_against_measurements": "This method missed its check: for six elements, differences between mean shifts were 0.32 V off, where 0.25 was allowed and predicting no change gives 0.44. That supports a large change's direction, and not its size. The other quantities are unchecked. No measured shift was compared for Ba.", "limits": "There is no silicon channel, gate metal or fixed charge, and the layer was put at the interface by hand. The potentials have no explicit long-range electrostatics. PET-MAD's energies favour large dipoles more than r²SCAN's do, so it probably exaggerates differences between layers. The slab's free faces can set its gap. The melt's height is fixed by an assumed volume for each oxide, which the added thickness mostly repeats.", "note": "This is one small glass. Its step scatters from glass to glass by 0.6 to 1.2 V, depending on the layer, so only the mean of many is a prediction. A state's shares are as the DFT code divides it among the atoms, and another division would give other shares.", "zero_of_the_shifts": "The blank only adds HfO₂ to HfO₂, which should shift nothing, yet its vacuum step lies 0.26 ± 0.05 V from that of the stack with no layer, for an unknown cause. So the zero of these shifts is unsure by about that much, and those from the blank were mostly more negative than the measured ones.", "threshold_shift_of_all_cells_V": {"mean": -0.705, "standard_error": 0.079, "cells": 128, "mean_from_the_stack_with_no_layer": -0.441}, "r2SCAN": {"vacuum_step_hafnia_less_silica_eV": -1.237, "slab_gap_eV": 4.201, "highest_filled_state_shares": {"Si": 0.02, "O": 0.95, "Hf": 0.01, "Ba": 0.0, "Mg": 0.03}, "lowest_empty_state_shares": {"Si": 0.0, "O": 0.39, "Hf": 0.61, "Ba": 0.0, "Mg": 0.0}, "threshold_shift_V": -0.181, "largest_force_left_eV_per_angstrom": 0.113, "dopants": {"Ba": {"effective_coordination_number": 6.37, "oxygen_bond_angstrom": 2.754, "share_of_its_oxygens_on_Si": 0.77, "share_of_its_oxygens_on_Hf": 0.46}, "Mg": {"effective_coordination_number": 4.16, "oxygen_bond_angstrom": 2.024, "share_of_its_oxygens_on_Si": 0.78, "share_of_its_oxygens_on_Hf": 0.44}}, "Si_O_Si_bridges": 40, "oxygens_on_one_Si": 18, "O_O_bonds": 0}, "structure_from_the_learned_potentials": {"cell_angstrom": [10.5, 10.5, 28.0], "elements": "Si O O Si Si Si Si O O Si Si O Si O O O O O O Si O O Si O O O O Si O Si O Si O O O O O O Si O O O Si O Si O Si Si O Si O Si Si O O Si O O O O O O O Si O Si O O O O O O O O O Hf Hf Hf O O O Hf O Hf O Hf O Hf Hf Hf O O O Hf O O Hf Hf O O Hf Hf O O O Hf O O Hf O O Hf O O O O O Hf Hf O O Hf O O Hf O O Hf Hf O O O O O O O O O O O Hf O O O O Ba O O Mg O O Ba O Mg Mg O Mg O Mg Mg", "tags": "0001100000110101011101100110010111110111010011111000110111100100101010101212122222122221221121121121212111221112112121221122122221112112112111221111111111111111", "positions_angstrom": [[0.76, 0.581, 5.709], [4.452, 4.374, 7.875], [8.65, 3.185, 6.598], [4.74, 6.479, 15.216], [9.529, 5.022, 10.263], [4.683, 7.5, 6.408], [5.706, 1.906, 5.801], [0.191, 9.733, 6.415], [2.17, 0.05, 5.056], [8.631, 1.666, 6.009], [7.806, 7.368, 10.447], [3.549, 9.135, 10.256], [9.533, 9.768, 7.558], [9.615, 7.202, 17.069], [4.379, 6.017, 5.795], [9.131, 6.566, 10.049], [1.183, 1.844, 6.634], [3.372, 2.697, 12.984], [0.808, 1.733, 12.817], [9.623, 1.181, 13.018], [5.341, 3.475, 5.536], [5.604, 10.347, 9.413], [7.623, 3.372, 12.272], [3.704, 10.429, 7.311], [3.813, 7.754, 7.764], [5.952, 3.05, 12.077], [8.36, 4.286, 11.119], [9.352, 4.511, 7.202], [2.787, 3.875, 5.898], [9.846, 7.095, 15.434], [4.206, 8.718, 5.418], [1.897, 2.396, 13.822], [10.193, 9.83, 9.048], [4.378, 0.959, 11.474], [8.346, 8.923, 10.75], [8.881, 10.27, 13.679], [7.197, 1.58, 5.258], [5.66, 9.213, 11.948], [3.591, 3.383, 8.939], [0.468, 5.337, 11.004], [8.646, 0.603, 7.251], [4.59, 6.754, 10.215], [1.56, 3.396, 6.845], [2.054, 3.38, 8.391], [3.572, 7.634, 9.406], [4.626, 6.606, 17.493], [1.241, 6.827, 11.031], [4.395, 2.582, 11.68], [2.054, 7.03, 9.643], [7.62, 7.162, 7.557], [9.89, 1.242, 5.015], [4.726, 0.668, 8.341], [4.826, 10.014, 10.83], [3.88, 3.656, 10.545], [8.622, 8.436, 7.554], [9.92, 9.462, 10.595], [6.986, 7.148, 9.07], [3.828, 1.78, 9.06], [7.725, 4.153, 13.689], [9.582, 4.357, 8.798], [0.354, 4.46, 6.566], [0.35, 8.232, 11.167], [4.675, 0.869, 5.081], [4.265, 4.461, 6.25], [10.129, 0.161, 11.604], [3.661, 10.243, 5.686], [2.057, 6.858, 12.425], [8.454, 5.859, 6.973], [9.958, 8.61, 19.184], [5.608, 1.663, 7.418], [8.407, 1.973, 12.208], [6.298, 7.531, 6.67], [0.195, 3.324, 17.056], [6.592, 1.554, 22.982], [9.568, 1.986, 14.545], [5.154, 1.552, 21.456], [6.225, 1.186, 17.697], [10.41, 5.048, 21.452], [6.266, 10.301, 21.17], [9.037, 5.047, 22.92], [3.741, 6.808, 20.977], [10.404, 1.552, 21.453], [10.247, 1.636, 19.305], [5.152, 8.554, 21.462], [3.739, 10.306, 20.974], [7.74, 10.301, 22.554], [8.999, 3.292, 20.969], [3.264, 6.672, 18.912], [7.742, 6.8, 22.555], [7.743, 3.297, 22.552], [4.82, 8.535, 19.289], [0.493, 8.274, 15.338], [3.781, 8.558, 22.934], [1.708, 4.79, 16.659], [10.218, 5.14, 19.254], [8.992, 6.802, 20.97], [3.396, 10.222, 18.865], [9.012, 0.068, 18.833], [1.34, 8.553, 22.981], [9.998, 0.146, 17.042], [2.49, 6.802, 22.559], [9.131, 3.446, 18.676], [6.275, 3.301, 21.161], [7.828, 1.775, 18.741], [1.77, 6.761, 17.378], [3.754, 3.199, 18.778], [1.026, 3.3, 21.161], [6.598, 5.048, 22.982], [1.379, 1.526, 16.974], [2.101, 1.282, 15.005], [2.242, 8.503, 19.102], [2.491, 3.3, 22.556], [4.901, 4.976, 19.363], [7.714, 4.939, 19.259], [1.019, 6.802, 21.168], [7.294, 9.829, 17.958], [1.017, 10.303, 21.168], [8.872, 6.634, 18.904], [2.487, 10.303, 22.558], [9.033, 8.552, 22.925], [7.182, 7.017, 11.895], [5.74, 8.437, 17.453], [3.782, 1.553, 22.931], [3.748, 3.299, 20.973], [6.322, 5.092, 17.78], [6.267, 6.803, 21.171], [1.346, 5.05, 22.982], [10.404, 8.553, 21.454], [5.159, 5.05, 21.458], [2.44, 4.795, 18.641], [5.432, 3.179, 17.531], [7.136, 7.042, 17.958], [8.989, 10.303, 20.968], [5.139, 6.342, 13.615], [4.884, 1.438, 19.362], [6.593, 8.551, 22.985], [2.414, 1.551, 18.747], [2.056, 10.094, 17.17], [1.34, 1.556, 22.983], [8.549, 7.244, 14.505], [0.831, 8.526, 17.5], [3.226, 5.776, 15.31], [3.786, 5.051, 22.927], [9.033, 1.547, 22.927], [5.987, 5.469, 15.721], [1.63, 9.473, 13.396], [4.742, 10.274, 17.345], [0.111, 5.633, 15.23], [7.614, 9.062, 12.711], [2.854, 3.104, 16.818], [5.097, 8.05, 15.55], [5.29, 3.067, 14.916], [6.843, 1.248, 15.849], [9.315, 3.776, 15.341], [1.843, 5.629, 13.864], [1.57, 3.821, 14.471], [8.641, 0.557, 15.499], [8.126, 4.087, 16.964], [7.142, 6.029, 13.9], [5.164, 7.202, 11.931]]}, "structure_after_r2SCAN": {"cell_angstrom": [10.5, 10.5, 28.0], "elements": "Si O O Si Si Si Si O O Si Si O Si O O O O O O Si O O Si O O O O Si O Si O Si O O O O O O Si O O O Si O Si O Si Si O Si O Si Si O O Si O O O O O O O Si O Si O O O O O O O O O Hf Hf Hf O O O Hf O Hf O Hf O Hf Hf Hf O O O Hf O O Hf Hf O O Hf Hf O O O Hf O O Hf O O Hf O O O O O Hf Hf O O Hf O O Hf O O Hf Hf O O O O O O O O O O O Hf O O O O Ba O O Mg O O Ba O Mg Mg O Mg O Mg Mg", "tags": "0001100000110101011101100110010111110111010011111000110111100100101010101212122222122221221121121121212111221112112121221122122221112112112111221111111111111111", "positions_angstrom": [[0.76, 0.581, 5.709], [4.452, 4.374, 7.875], [8.65, 3.185, 6.598], [4.714, 6.493, 15.102], [9.524, 5.039, 10.245], [4.683, 7.5, 6.408], [5.706, 1.906, 5.801], [0.191, 9.733, 6.415], [2.17, 0.05, 5.056], [8.631, 1.666, 6.009], [7.783, 7.35, 10.417], [3.536, 9.096, 10.254], [9.533, 9.768, 7.558], [9.547, 7.315, 16.746], [4.379, 6.017, 5.795], [9.121, 6.575, 9.999], [1.183, 1.844, 6.634], [3.324, 2.691, 12.848], [0.755, 1.828, 12.61], [9.605, 1.177, 12.871], [5.341, 3.475, 5.536], [5.596, 10.318, 9.392], [7.599, 3.346, 12.157], [3.704, 10.429, 7.311], [3.813, 7.754, 7.764], [5.942, 3.018, 11.952], [8.33, 4.314, 11.057], [9.352, 4.511, 7.202], [2.787, 3.875, 5.898], [9.815, 7.179, 15.123], [4.206, 8.718, 5.418], [1.834, 2.44, 13.636], [10.189, 9.821, 9.035], [4.377, 0.91, 11.452], [8.319, 8.893, 10.744], [8.841, 10.285, 13.548], [7.197, 1.58, 5.258], [5.65, 9.134, 11.91], [3.59, 3.392, 8.923], [0.456, 5.36, 11.002], [8.646, 0.603, 7.251], [4.52, 6.67, 10.139], [1.56, 3.396, 6.845], [2.054, 3.38, 8.391], [3.532, 7.609, 9.376], [4.57, 6.678, 17.093], [1.228, 6.849, 10.952], [4.379, 2.548, 11.581], [1.99, 7.056, 9.541], [7.62, 7.162, 7.557], [9.89, 1.242, 5.015], [4.726, 0.668, 8.341], [4.837, 9.964, 10.811], [3.866, 3.678, 10.509], [8.622, 8.436, 7.554], [9.88, 9.434, 10.566], [6.955, 7.139, 9.05], [3.842, 1.786, 9.066], [7.701, 4.132, 13.574], [9.582, 4.357, 8.798], [0.354, 4.46, 6.566], [0.32, 8.22, 11.138], [4.675, 0.869, 5.081], [4.265, 4.461, 6.25], [10.149, 0.143, 11.538], [3.661, 10.243, 5.686], [2.129, 6.92, 12.282], [8.454, 5.859, 6.973], [9.948, 8.638, 18.892], [5.608, 1.663, 7.418], [8.398, 1.967, 12.047], [6.298, 7.531, 6.67], [0.141, 3.357, 16.802], [6.579, 1.592, 22.666], [9.569, 1.999, 14.377], [5.141, 1.591, 21.14], [6.21, 1.25, 17.401], [10.396, 5.086, 21.136], [6.253, 10.34, 20.853], [9.024, 5.085, 22.604], [3.727, 6.846, 20.66], [10.391, 1.59, 21.137], [10.251, 1.655, 18.977], [5.138, 8.592, 21.145], [3.725, 10.344, 20.657], [7.726, 10.339, 22.238], [8.985, 3.33, 20.652], [3.251, 6.732, 18.59], [7.729, 6.838, 22.238], [7.729, 3.335, 22.236], [4.809, 8.553, 18.962], [0.499, 8.314, 15.027], [3.767, 8.596, 22.618], [1.644, 4.822, 16.415], [10.216, 5.182, 18.933], [8.979, 6.84, 20.653], [3.392, 10.261, 18.554], [8.993, 0.092, 18.539], [1.327, 8.591, 22.665], [10.006, 0.135, 16.776], [2.476, 6.84, 22.242], [9.116, 3.48, 18.396], [6.262, 3.339, 20.844], [7.818, 1.797, 18.459], [1.709, 6.799, 17.112], [3.718, 3.241, 18.48], [1.012, 3.338, 20.845], [6.584, 5.087, 22.665], [1.314, 1.553, 16.753], [2.021, 1.314, 14.801], [2.23, 8.552, 18.799], [2.478, 3.338, 22.239], [4.871, 5.066, 19.05], [7.717, 4.983, 19.01], [1.005, 6.84, 20.852], [7.312, 9.885, 17.584], [1.003, 10.341, 20.851], [8.875, 6.676, 18.594], [2.474, 10.342, 22.242], [9.019, 8.59, 22.608], [7.132, 6.94, 11.824], [5.764, 8.505, 17.14], [3.769, 1.591, 22.614], [3.734, 3.337, 20.656], [6.335, 5.126, 17.541], [6.254, 6.841, 20.854], [1.332, 5.088, 22.665], [10.39, 8.591, 21.138], [5.145, 5.088, 21.141], [2.427, 4.85, 18.37], [5.405, 3.233, 17.271], [7.098, 7.09, 17.742], [8.975, 10.341, 20.651], [5.061, 6.238, 13.484], [4.87, 1.472, 19.056], [6.579, 8.59, 22.668], [2.4, 1.581, 18.49], [2.059, 10.138, 16.884], [1.326, 1.594, 22.666], [8.494, 7.377, 14.202], [0.811, 8.584, 17.195], [3.186, 5.776, 15.134], [3.773, 5.089, 22.61], [9.019, 1.585, 22.61], [6.037, 5.514, 15.525], [1.766, 9.557, 13.149], [4.744, 10.321, 17.037], [0.019, 5.694, 14.939], [7.656, 8.888, 12.802], [2.803, 3.138, 16.573], [5.185, 8.089, 15.238], [5.208, 3.173, 14.693], [6.812, 1.368, 15.568], [9.24, 3.798, 15.078], [1.835, 5.658, 13.656], [1.521, 3.867, 14.288], [8.595, 0.593, 15.305], [8.105, 4.139, 16.723], [7.086, 6.014, 13.728], [5.1, 7.144, 11.841]]}, "run_times": ["melt and quench of 2 cells with the learned potential PET-MAD, 64 runs (160 atoms): 1,922 to 4,741 s each on 4 vCPUs (AMD EPYC, Intel Xeon).", "r²SCAN relaxation, 128 runs (160 atoms): 96 to 1,049 s each on 16 vCPUs (AMD EPYC, Intel Xeon).", "HSE06 single point, 4 runs (160 atoms): 416 to 700 s each on 16 vCPUs (AMD EPYC, Intel Xeon)."]}